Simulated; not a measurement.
{"formula": "LaNi2SnSb", "space_group": "P4/nmm", "property": "orbital make-up of the electronic states", "method": {"name": "r²SCAN, with Löwdin's projections of the states", "program": "our DFT code", "known_error": "In our tests on 61 crystals, our DFT code and VASP agreed within 0.05 eV on a centre and 1 point on a share nine times in ten, but another choice of orbitals often changes a share by 10 to 60% of itself, and typically moves a centre by 0.1 eV, or by 0.3 for an early metal's d and 0.7 for a metal's p."}, "notes": ["Our DFT code projects the states on free atoms' orbitals, made orthogonal by Löwdin's method, and our own script averages over energy, so counts and shares are approximate.", "A shell's centre is the mean energy of the middle 80% of its filled states, over all its element's atoms, and its marks are the means around their 10% and 90% points. Its count includes its share of the bonds, so a formally empty shell has one too.", "Energies are from the Fermi level, and states are counted down to −12 eV, or −17 for La 5d, Sn 5s, Sn 5p, Sb 5s and Sb 5p. A shell may have gaps between its marks, so its centre is a mean and needn't be a level. Weight in a distant band can pull a mark far out, and the centre too.", "Densities of states are of both spins, and are converged to about 5%, except beside narrow peaks and in dips. Those at the Fermi level are averaged over about 0.1 eV, so beside a steep edge they take in its tail.", "The rest of the states lies in shells that aren't named, such as most elements' outer s, or in no orbital, as between the atoms. Most metals' empty p shells aren't projected on, so their neighbours' counts and shares take in part of that weight.", "The d shell of La is wide enough to take in part of the neighbours' states, so its weight in the filled states and at the Fermi level can be too high.", "The f shell of La is empty in the free atom, so its count is mixed in from other states, and its weight in the filled states and at the Fermi level depends much on the projection.", "These states are calculated without spin–orbit coupling, which would split Sb 5p and Sn 5p."], "structure": {"origin_choice": 2, "cell": {"a": 4.42, "c": 10.278}, "sites": [["La", "2c", 0.25, 0.25, 0.2397], ["Ni", "2a", 0.75, 0.25, 0], ["Ni", "2c", 0.25, 0.25, 0.6293], ["Sn", "2b", 0.75, 0.25, 0.5], ["Sb", "2c", 0.25, 0.25, 0.8742]], "relaxed_in": "r²SCAN", "starting_structure": "a calculated one from the Open Quantum Materials Database"}, "values": {"filled_shells": {"La 5d": {"electrons_per_atom": 2.3, "centre_eV": -2.55, "lower_mark_eV": null, "upper_mark_eV": -0.4}, "La 4f": {"electrons_per_atom": 0.2, "centre_eV": -1.7, "lower_mark_eV": -4.7, "upper_mark_eV": -0.2}, "Ni 3d": {"electrons_per_atom": 9.0, "centre_eV": -1.8, "lower_mark_eV": -3.2, "upper_mark_eV": -0.8}, "Sn 5s": {"electrons_per_atom": 1.4, "centre_eV": -7.85, "lower_mark_eV": -10.1, "upper_mark_eV": -3.5}, "Sn 5p": {"electrons_per_atom": 2.8, "centre_eV": -3.27, "lower_mark_eV": null, "upper_mark_eV": -0.8}, "Sb 5s": {"electrons_per_atom": 1.5, "centre_eV": -10.08, "lower_mark_eV": -10.8, "upper_mark_eV": -7.2}, "Sb 5p": {"electrons_per_atom": 3.6, "centre_eV": -3.61, "lower_mark_eV": -5.2, "upper_mark_eV": -1.2}}, "states_at_the_fermi_level_per_eV_per_atom": 0.46, "mean_states_per_eV_per_atom_in_ranges_from_the_fermi_level": {"−1.5 to 0 eV": 1.0, "−0.3 to 0 eV": 0.51, "0 to 0.3 eV": 0.44, "0 to 1.5 eV": 0.35}, "shares_at_the_fermi_level_percent": {"Ni 3d": 42, "La 5d": 22, "Sb 5p": 13, "Sn 5p": 10, "La 4f": 4, "Sn 5s": 2, "Sb 5s": 1, "the rest": 6}, "states_at_the_fermi_level_per_eV_per_atom_of_its_element": {"La 5d": 0.51, "La 4f": 0.092, "Ni 3d": 0.48, "Sn 5s": 0.039, "Sn 5p": 0.24, "Sb 5s": 0.024, "Sb 5p": 0.3}}, "ground_state": {"method": "r²SCAN", "program": "our DFT code", "energy_above_hull_meV_per_atom": 8, "magnetic_order": "none"}, "notes_on_the_results": {"notes": ["Part of La 5d lies far down, among the s bands, which pull its lower mark down to −7.6 eV, so that isn't given as a value.", "Part of Sn 5p lies far down, among the s bands, which pull its lower mark down to −7.2 eV, so that isn't given as a value.", "Within 1.5 eV of the Fermi level the density of states, per eV and atom and averaged over about 0.1 eV, is highest (2.46) at the lower end of that range. Within 1.5 eV of the Fermi level it is lowest (0.17) at +1.10 eV."]}, "run_times": {"this_property": ["Our DFT code, r²SCAN single point with density of states (10 atoms, 256 k-points, 1,575-point k-mesh for the density of states): 23 s on 16 vCPUs (AMD EPYC)."]}}